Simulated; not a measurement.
{"formula": "Ni(VO)2(PO4)2", "space_group": "P2_1/c", "property": "effective masses", "method": {"name": "r²SCAN+U without spin–orbit coupling or phonons, as the bare bands' conductivity masses, averaged over each edge's carriers at 300 K", "program": "The DFT code and BoltzTraP2 26.3.1"}, "notes": ["A carrier's mass is the harmonic mean over directions.", "The distance to the next band is the least at one k-point, among the states within 0.1 eV of the edge.", "The moments are held in their order, which a real crystal may have lost at 300 K. Another order, even of nearly the same energy, can halve or double a heavy mass.", "Values are capped at 50 mₑ. A heavier mass is only rough, and the interpolation's noise can make it far too light.", "These masses can depend strongly on the U, and with the same U two codes differed by a quarter in one of our tests. Real carriers in such a crystal may hop as small polarons, which are left out.", "The remaining notes are on the crystal's structure and ground state.", "In our tests on oxides, the gap in r²SCAN with a U missed measured ones by 0.5 eV on average, and was about as often too wide as too narrow.", "r²SCAN+U can choose the wrong magnetic order, or give one to a crystal that really has none."], "caution": "Some of these results are doubtful; see the notes after them.", "structure": {"cell": {"a": 7.278, "b": 7.261, "c": 7.362, "beta": 120.01}, "sites": [["Ni", "2a", 0, 0, 0], ["V", "4e", 0.2596, 0.2226, 0.4589], ["P", "4e", 0.252, 0.6244, 0.2502], ["O", "4e", 0.0552, 0.7478, 0.6469], ["O", "4e", 0.2247, 0.0018, 0.9056], ["O", "4e", 0.231, 0.1576, 0.2307], ["O", "4e", 0.2651, 0.5081, 0.0861], ["O", "4e", 0.4429, 0.7493, 0.8626]], "relaxed_in": "r²SCAN+U (U = 2.4 eV on Ni and 1 eV on V)", "starting_structure": "a calculated one from the Materials Project"}, "values": {"electron_mass_mₑ": 7.7, "electron_masses_by_direction_mₑ": {"along c": 2.9, "along b": 36, "normal to the bc plane": "over 50"}, "electron_density_of_states_mass_mₑ": 15, "effective_density_of_conduction_states_at_300_K_per_cm3": 1.5e+21, "distance_to_the_next_conduction_band_of_its_spin_eV": 0.0, "hole_mass_mₑ": 47, "hole_masses_by_direction_mₑ": {"normal to the bc plane": 30, "along b": 45, "along c": "over 50"}, "hole_density_of_states_mass_mₑ": 19, "effective_density_of_valence_states_at_300_K_per_cm3": 2.1e+21, "distance_to_the_next_valence_band_of_its_spin_eV": 0.0}, "ground_state": {"method": "r²SCAN+U", "program": "dft", "energy_above_hull_meV_per_atom": 0, "magnetic_order": "antiferromagnetic"}, "notes_on_the_results": {"notes": ["Electrons: 2.88 mₑ along c, 35.9 along b and 79 normal to the bc plane, with a harmonic mean of 7.73. Their density-of-states mass, with all bands and valleys, is 15.2 mₑ. At the edge's own wavevector, the next band of its spin lies 0.07 eV higher. Among the states within 0.1 eV of the edge, that vertical distance falls to zero.", "Holes: 30.0 mₑ normal to the bc plane, 44.8 along b and 120 along c, with a harmonic mean of 47.1. Their density-of-states mass, with all bands and valleys, is 19.4 mₑ. Two bands of one spin meet at the edge.", "The gap of these bands, 1.71 eV, is well under HSE06's, 3.32, but HSE06 can overstate the gaps of such compounds, so either may be the nearer.", "The magnetic cell is twice as large as the crystal's primitive cell. That folds the bands, so the next band can be the same one, brought from another wavevector."], "on_the_method": {"known_error": "We have no test on magnets or on bands as narrow as its electrons' and holes', whose masses depend strongly on the functional and the U, and whose real carriers often hop as small polarons."}}, "run_times": {"this_property": ["r²SCAN+U single point with band energies, 8 runs (60 atoms, 60 k-points, spin-polarised): from 42 s (bands at 2 k-points) to 4.4 min (bands at 220 k-points) on 16 vCPUs (AMD EPYC), summing to 24 min.", "BoltzTraP2, band interpolation and Boltzmann transport (60 atoms, 24 bands, 460 irreducible k-points): 7 s on 4 vCPUs (AMD EPYC).", "Together these used 6.4 vCPU-hours."]}}